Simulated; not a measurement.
{"formula": "MgSn(AsO4)2", "space_group": "C2/m", "property": "band gap", "method": {"name": "HSE06, without phonons or spin–orbit coupling, but for the values that name the coupling", "program": "dft", "known_error": "In our tests on 31 oxides and halides of Zn, Cd, Ga, In, Ge, Sn or Sb, HSE06's gap was nearly always narrower than the measured one, by 0.55 eV on average."}, "notes": ["The change that spin–orbit coupling makes to the gap is from HSE06 made self-consistent with it.", "Coordinates of k are in the reciprocal axes of the conventional cell."], "values": {"band_gap_eV": 3.68, "gap_type": "indirect, but nearly direct", "valence_top_at": "zone-boundary point k = (0, 0, 0.5)", "conduction_bottom_at": "Γ", "least_direct_gap_eV": 3.7, "least_direct_gap_at": "Γ", "band_gap_with_spin_orbit_eV": 3.68, "least_direct_gap_with_spin_orbit_eV": 3.7}, "structure": {"cell": {"a": 8.145, "b": 5.498, "c": 6.575, "beta": 91.11}, "sites": [["Mg", "2a", 0, 0, 0], ["Sn", "2c", 0, 0, 0.5], ["As", "4i", 0.35, 0, 0.2505], ["O", "4i", 0.2416, 0, 0.0391], ["O", "4i", 0.246, 0, 0.4702], ["O", "8j", 0.0246, 0.2474, 0.7403]], "relaxed_in": "r²SCAN", "starting_structure": "a calculated one, made by putting other elements into a structure from the Materials Project or the Crystallography Open Database and relaxing it with the learned potential PET-OMat"}, "ground_state": {"method": "r²SCAN", "program": "dft", "energy_above_hull_meV_per_atom": 31, "band_gap_eV": 2.54, "band_gap_with_spin_orbit_eV": 2.55, "magnetic_order": "none"}, "run_times": {"this_property": ["HSE06 single point with band energies (12 atoms, 75 k-points, bands at 3 k-points): 19 s on 16 vCPUs (AMD EPYC).", "HSE06 single point (12 atoms, 30 k-points): 10 s on 16 vCPUs (AMD EPYC).", "HSE06+SOC single point (12 atoms, 30 k-points): 44 s on 16 vCPUs (AMD EPYC).", "Together these used 19 vCPU-minutes."]}}